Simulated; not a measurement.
{"subject": "Diffusion of one Pd adatom at an A step (with a square microfacet) of Zr(0001)", "series": ["Adatoms at an A step (with a square microfacet) of Zr(0001), in which the adatom changes", "Pd adatoms at an A step (with a square microfacet) of metals' close-packed faces, in which the substrate's metal changes"], "substrate": "The cell has Zr₁₀₈ and one adatom, in 9.55 × 22.64 Å at 90°, and is 26.0 Å high. It was cut from the hcp crystal (a = 3.185 Å in PBEsol, and r²SCAN+rVV10's c/a of 1.589), with close-packed rows along x, and its lowest 54 atoms are held. The slab is the vicinal (1 0 -1 8) face, whose straight steps have no kinks and lie only four or five rows apart. The clean slab was relaxed in each semilocal method, also from one random shake, which found nothing lower by over 0.02 eV. No other reconstruction was tried, whatever the real face does.", "method": {"PBEsol": "Plane-wave PAW in the DFT code, with a cutoff of 420 eV (the middle of a smooth one), 3 × 2 k-points shifted off Γ, Gaussian smearing of 0.15 eV extrapolated to zero, and a dipole correction. Sites and saddles were run without spin, unless a test of each found a lower magnetic state. Each site and saddle is converged to 0.03 eV/Å on DFT's own forces, and each saddle's DFT curvature along its path is negative or nearly zero, unless a doubt says otherwise. Forces had an SCF tolerance of 1e-6 eV an atom, which is looser than the default. Each energy had the default, and the program's search for lower electronic states. In a magnetic slab that search keeps the order of the slab's moments.", "r²SCAN+rVV10": "Converged in the same way at its own lattice constant (+1.5%), with a cutoff of 450 eV. Its points began at PBEsol's, and it had no search of its own for other sites or paths.", "RPBE": "Converged in the same way at its own lattice constant (+2.4%), with a cutoff of 420 eV. Its points began at PBEsol's, and it had no search of its own for other sites or paths.", "search": "The learned potential PET-MAD-S v1.6.0 and then PET-OMAD-S v1.0.0, corrected to this case's 63 PBEsol points, proposed the structures. From 21 unlike places it found 5 sites and traced 4 paths between sites, and 1 exchange with one surface atom, of which DFT followed the lowest if it came within about 0.6 eV of the hops. Every energy here is DFT's, but which sites a saddle joins, and the stability of each point in other directions, rest on that corrected potential.", "left_out": "The energies have no zero-point or thermal part, and no spin–orbit coupling. The cell is neutral, and the surface has no defects but those named."}, "known_errors": ["Against 5 measured barriers along steps, r²SCAN+rVV10's median error is 35% (0.27 eV), and against 10 measured Ehrlich–Schwoebel barriers it is 0.15 eV (120% of their mean size), with 0.68 eV the worst. PBEsol's are 39% and 136%, and RPBE's 30% and 98%. Always guessing the median measured value would err by 18% and 0.05 eV (44%), so both miss our marks. It was noticed afterwards that one measured descent probably counts from a trap at the step's brink. Counted so, r²SCAN+rVV10's median error falls to 0.10 eV (85%), which still misses. Real steps have kinks, at which descent can be easier. On flat faces, mostly of metals, r²SCAN+rVV10's barriers have a median error of 26% against 87 measurements, which misses our mark of 20%.", "Against 26 measured adsorption energies of metal atoms, nearly all on metals, r²SCAN+rVV10's median error is 26% (0.53 eV; always guessing the measured median gives 15%), and it binds too strongly in 21. That misses our mark of 10%.", "A harder search from other starts, begun on another potential, was made for 7 random cases of this sort (1 slower one had not ended, and may do worse). It changed none of 27 barriers by over 0.03 eV, and 1 more had a value in only one of the searches. Rearranged structures are only met by chance, and it met one over 0.1 eV below the usual search's lowest in none of those cases.", "In 4 random cases at steps, one more layer with a finer k-mesh and more vacuum changed barriers by a mean of 0.02 eV (4% of their mean size) and at most 0.05 eV, and adsorption energies by a mean of 0.01 eV (1% or less of their mean size) and at most 0.01 eV. It changed one case's Ehrlich–Schwoebel barriers by more, from +0.09 to -0.06 eV by a hop, and from -0.07 to -0.16 by exchange. Wider terraces weren't tried. "], "meanings": "An adsorption energy is from the clean slab and the free atom, and is negative where the atom binds. The terrace's hop runs along the step, between the first and second rows behind the edge's own. A barrier for descending counts from the lowest site at the brink, or from the terrace's if the brink has none. An Ehrlich–Schwoebel barrier is the descent's saddle less that of the terrace's hop. In an exchange the adatom takes the place of an atom of the edge, and pushes it out to the step's foot. Exchange on the terrace and along the foot isn't covered, though on some (100) faces it is the terrace's easier move.", "doubts": ["Some of these results are doubtful; see the notes after them."], "energies_eV": {"barrier for hopping on the terrace": {"PBEsol": 0.29, "r²SCAN+rVV10": 0.295, "RPBE": 0.253}, "barrier for hopping along the step's foot": {"PBEsol": 0.4, "r²SCAN+rVV10": 0.433, "RPBE": 0.371}, "barrier for descending by a hop": {"PBEsol": 1.175, "r²SCAN+rVV10": 1.173, "RPBE": 0.966}, "Ehrlich–Schwoebel barrier, by a hop": {"PBEsol": 0.994, "r²SCAN+rVV10": 0.929, "RPBE": 0.814}, "barrier for descending by exchange": {"PBEsol": 0.352, "r²SCAN+rVV10": 0.462, "RPBE": 0.606}, "Ehrlich–Schwoebel barrier, by exchange": {"PBEsol": 0.171, "r²SCAN+rVV10": 0.218, "RPBE": 0.455}, "energy at the step's foot, from the terrace": {"PBEsol": -0.478, "r²SCAN+rVV10": -0.56, "RPBE": -0.335}, "adsorption energy at the step's foot": {"PBEsol": -5.862, "r²SCAN+rVV10": -5.843, "RPBE": -4.711}}, "agreement_between_methods": ["The barrier for hopping along the step's foot spans 0.062 eV among these 3 methods, or 15% of their mean size.", "The adsorption energy at the step's foot spans 1.151 eV among these 3 methods, or 21% of their mean size.", "Of descent by a hop and descent by exchange, descent by exchange is lower in PBEsol, r²SCAN+rVV10 and RPBE.", "They agree on the sign of each energy that more than one of them gives."], "rates_per_second": {"about": "At 25, 100, 250 and 400 °C, for crossing one copy of that saddle from the site that its barrier counts from, by transition-state theory with no tunnelling or recrossing. Every method takes PBEsol's prefactors, which treat the adatom alone, on a held slab, as a quantum harmonic oscillator. The prefactors haven't been checked against measurements, and an error of 0.1 eV in a barrier changes a rate 49-fold at 25 °C and 5.6-fold at 400 °C.", "hopping on the terrace": {"prefactor": "2.4e12, 2.4e12, 2.4e12, 2.4e12 (from vibrations of 2.3, 2.4 and 4.8 THz at the site, and 2.4 and 4.6 THz across the saddle)", "PBEsol": "3.0e7, 2.9e8, 3.8e9, 1.6e10", "r²SCAN+rVV10": "2.5e7, 2.5e8, 3.4e9, 1.5e10", "RPBE": "1.3e8, 9.1e8, 8.7e9, 3.0e10", "fastest_over_slowest": "5.1, 3.7, 2.5, 2.1"}, "hopping along the step's foot": {"prefactor": "2.7e12, 2.7e12, 2.7e12, 2.7e12 (from vibrations of 2.7, 3.0 and 3.7 THz at the site, and 2.6 and 4.4 THz across the saddle)", "PBEsol": "4.7e5, 1.1e7, 3.8e8, 2.7e9", "r²SCAN+rVV10": "1.3e5, 3.8e6, 1.8e8, 1.5e9", "RPBE": "1.4e6, 2.6e7, 7.2e8, 4.5e9", "fastest_over_slowest": "11, 6.9, 4, 2.9"}, "descending by a hop": {"prefactor": "2.3e12, 2.3e12, 2.3e12, 2.3e12 (from vibrations of 2.2, 2.6 and 4.8 THz at the site, and 2.6 and 4.7 THz across the saddle)", "PBEsol": "3.1e-8, 3.1e-4, 1.1e1, 3.6e3", "r²SCAN+rVV10": "3.4e-8, 3.3e-4, 1.1e1, 3.7e3", "RPBE": "1.1e-4, 2.0e-1, 1.1e3, 1.3e5", "fastest_over_slowest": "3.4e3, 6.6e2, 1.0e2, 37"}, "descending by exchange": {"prefactor": "2.4e12, 2.4e12, 2.4e12, 2.4e12 (assumed to be that for hopping on the terrace, so these rates may be tenfold off or more)", "PBEsol": "2.7e6, 4.2e7, 9.6e8, 5.5e9", "r²SCAN+rVV10": "3.7e4, 1.4e6, 8.4e7, 8.2e8", "RPBE": "1.4e2, 1.6e4, 3.4e6, 6.9e7", "fastest_over_slowest": "2.0e4, 2.7e3, 2.8e2, 80"}}, "sites_and_saddles_in_PBEsol": {"terrace site": {"nearest_neighbours_A": "2 Zr at 2.62, 1 Zr at 2.64", "distance_beyond_the_edge's_row_A": -4.5, "height_over_the_edge's_row_A": 1.91, "most_displaced_atom_of_the_slab": "Zr, by 0.07 Å", "adatom's_Hirshfeld_moment_muB": 0.0, "change_in_the_work_function_eV": -0.01, "atoms_around_the_adatom_A": "Pd 0.00 0.00 0.00; Zr 1.62 -0.50 -2.00; Zr -1.62 -0.49 -2.00; Zr 0.00 2.26 -1.37; Zr 0.00 -3.17 -2.43; Zr 3.15 2.29 -1.30; Zr -3.15 2.29 -1.30"}, "saddle on the terrace": {"energy_over_the_terrace_site_eV": 0.29, "nearest_neighbours_A": "1 Zr at 2.58, 1 Zr at 2.68, 1 Zr at 2.69", "distance_beyond_the_edge's_row_A": -3.77, "height_over_the_edge's_row_A": 1.97, "most_displaced_atom_of_the_slab": "Zr, by 0.07 Å", "adatom's_Hirshfeld_moment_muB": 0.0, "change_in_the_work_function_eV": 0.0, "adatom's_rough_share_of_the_motion_along_the_path": 0.65, "atoms_around_the_adatom_A": "Pd 0.00 0.00 0.00; Zr 0.03 -1.22 -2.27; Zr -1.53 1.59 -1.53; Zr 1.56 1.58 -1.52; Zr -3.15 -1.21 -2.15; Zr 3.21 -1.22 -2.15"}, "site at the brink": {"energy_over_the_terrace_site_eV": 0.109, "nearest_neighbours_A": "1 Zr at 2.57, 2 Zr at 2.64", "distance_beyond_the_edge's_row_A": -1.53, "height_over_the_edge's_row_A": 1.85, "most_displaced_atom_of_the_slab": "Zr, by 0.22 Å", "adatom's_Hirshfeld_moment_muB": 0.0, "change_in_the_work_function_eV": 0.02, "atoms_around_the_adatom_A": "Pd 0.00 0.00 0.00; Zr 0.00 2.13 -1.45; Zr -1.60 -0.63 -2.00; Zr 1.60 -0.63 -2.00; Zr -3.19 1.89 -1.40; Zr 3.19 1.89 -1.40"}, "saddle of the descent by a hop": {"energy_over_the_terrace_site_eV": 1.285, "nearest_neighbours_A": "2 Zr at 2.53", "distance_beyond_the_edge's_row_A": 1.23, "height_over_the_edge's_row_A": 1.52, "most_displaced_atom_of_the_slab": "Zr, by 0.08 Å", "adatom's_Hirshfeld_moment_muB": 0.0, "change_in_the_work_function_eV": 0.12, "adatom's_rough_share_of_the_motion_along_the_path": 0.86, "atoms_around_the_adatom_A": "Pd 0.00 0.00 0.00; Zr 1.60 -0.82 -1.79; Zr -1.60 -0.82 -1.79; Zr 0.00 -3.36 -2.20; Zr -1.59 1.66 -3.62; Zr 1.59 1.66 -3.62"}, "saddle of the descent by exchange": {"energy_over_the_terrace_site_eV": 0.461, "nearest_neighbours_A": "1 Zr at 2.60, 1 Zr at 2.64, 1 Zr at 2.74, 1 Zr at 2.81, 1 Zr at 2.92", "distance_beyond_the_edge's_row_A": -0.61, "height_over_the_edge's_row_A": 0.8, "most_displaced_atom_of_the_slab": "Zr, by 1.53 Å, with its neighbours 1 Pd at 2.60, 1 Zr at 2.68, 1 Zr at 2.97, 1 Zr at 3.06, 1 Zr at 3.21 Å", "adatom's_Hirshfeld_moment_muB": 0.0, "change_in_the_work_function_eV": 0.04, "adatom's_rough_share_of_the_motion_along_the_path": 0.38, "atoms_around_the_adatom_A": "Pd 0.00 0.00 0.00; Zr -1.29 2.15 -0.68; Zr 1.16 -2.06 -1.17; Zr 2.62 0.69 -0.44; Zr -1.99 -1.58 -1.19; Zr 0.71 0.58 -2.77; Zr -2.32 0.67 -3.16; Zr -3.89 0.72 -0.60"}, "site at the step's foot": {"energy_over_the_terrace_site_eV": -0.478, "nearest_neighbours_A": "2 Zr at 2.65, 2 Zr at 2.76, 1 Zr at 3.16", "distance_beyond_the_edge's_row_A": 2.23, "height_over_the_edge's_row_A": -0.36, "most_displaced_atom_of_the_slab": "Zr, by 0.14 Å", "adatom's_Hirshfeld_moment_muB": 0.0, "change_in_the_work_function_eV": 0.06, "atoms_around_the_adatom_A": "Pd 0.00 0.00 0.00; Zr 1.65 0.26 -2.07; Zr -1.65 0.26 -2.07; Zr 1.62 -2.23 -0.09; Zr -1.62 -2.23 -0.09; Zr 0.00 2.85 -1.35; Zr 0.00 -2.40 -2.61"}, "saddle along the step's foot": {"energy_over_the_terrace_site_eV": -0.079, "nearest_neighbours_A": "1 Zr at 2.54, 1 Zr at 2.68, 1 Zr at 3.03", "distance_beyond_the_edge's_row_A": 3.24, "height_over_the_edge's_row_A": -0.58, "most_displaced_atom_of_the_slab": "Zr, by 0.32 Å", "adatom's_Hirshfeld_moment_muB": 0.0, "change_in_the_work_function_eV": 0.02, "adatom's_rough_share_of_the_motion_along_the_path": 0.94, "atoms_around_the_adatom_A": "Pd 0.00 0.00 0.00; Zr -0.69 -0.84 -2.30; Zr 1.07 1.98 -1.45; Zr -0.54 -2.97 -0.19; Zr -2.09 1.84 -1.33; Zr 2.39 -0.81 -1.81; Zr 2.59 -3.26 -0.12"}}, "clean_surface": {"work_function_eV": {"PBEsol": 3.89, "r²SCAN+rVV10": 3.81, "RPBE": 3.64}, "largest_Hirshfeld_moment_of_an_atom_muB": {"PBEsol": 0.0, "r²SCAN+rVV10": 1.02, "RPBE": 0.37}}, "free_atom": {"moment_muB": {"PBEsol": 0.0, "r²SCAN+rVV10": 0.0, "RPBE": 0.0}}, "notes_on_the_results": {"doubts": ["For the saddle of the descent by a hop and saddle along the step's foot, the program warned in RPBE that it couldn't confirm the electronic state as the lowest.", "The clean slab is magnetic in r²SCAN+rVV10 (up to 1.02 μB on an atom) and RPBE (up to 0.37 μB on an atom), but not in PBEsol. That magnetism may be an error of the functional, which its values then carry."]}, "run_times": ["r²SCAN+rVV10 relaxation of a bulk metal in the DFT code (2 atoms): 15 s on 8 vCPUs (AMD EPYC).", "r²SCAN+rVV10 relaxation of a clean slab (108 atoms): 445 s on one H100.", "PBEsol relaxation of a bulk metal in the DFT code (2 atoms): 10 s on 8 vCPUs (AMD EPYC).", "PBEsol relaxation of a clean slab, 2 runs (108 atoms): 20 to 35 s each on one H100.", "search for sites and paths on the learned potential PET-MAD-S v1.6.0 (109 atoms): 537 s on 8 vCPUs (Intel Xeon).", "PBEsol single points that steer the search in the DFT code, 10 runs (109 atoms): 11 to 29 s each on one H100.", "search for sites and paths on the learned potential PET-OMAD-S v1.0.0, corrected to the DFT points so far, 5 runs (109 atoms): 241 to 1,149 s each on 8 vCPUs (AMD EPYC, Intel Xeon).", "PBEsol points that settle a minimum, and its search for lower states, in the DFT code, 4 runs (109 atoms): 43 to 52 s each on one H100.", "PBEsol points that settle a saddle, and its search for lower states, in the DFT code, 5 runs (109 atoms): 54 to 162 s each on one H100.", "PBEsol single point of a clean slab, with the search for lower states, in the DFT code (108 atoms): 33 s on one H100.", "PBEsol states of a free atom in the DFT code (1 atoms): 14 s on 8 vCPUs (AMD EPYC).", "PBEsol single points for the adatom's vibrations in the DFT code, 6 runs (109 atoms): 28 to 40 s each on one H100.", "r²SCAN+rVV10 single point of a clean slab, with the search for lower states, in the DFT code (108 atoms): 83 s on one H100.", "r²SCAN+rVV10 states of a free atom in the DFT code (1 atoms): 108 s on 8 vCPUs (AMD EPYC).", "r²SCAN+rVV10 points that settle a minimum, and its search for lower states, in the DFT code, 3 runs (109 atoms): 87 to 105 s each on one H100.", "r²SCAN+rVV10 points that settle a saddle, and its search for lower states, in the DFT code, 4 runs (109 atoms): 134 to 534 s each on one H100.", "RPBE relaxation of a bulk metal in the DFT code (2 atoms): 9 s on 8 vCPUs (AMD EPYC).", "RPBE relaxation of a clean slab, 2 runs (108 atoms): 68 to 99 s each on one H100.", "RPBE single point of a clean slab, with the search for lower states, in the DFT code (108 atoms): 57 s on one H100.", "RPBE states of a free atom in the DFT code (1 atoms): 18 s on 8 vCPUs (AMD EPYC).", "RPBE points that settle a minimum, and its search for lower states, in the DFT code, 3 runs (109 atoms): 67 to 77 s each on one H100.", "RPBE points that settle a saddle, and its search for lower states, in the DFT code, 4 runs (109 atoms): 81 to 412 s each on one H100."]}